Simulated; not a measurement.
{"title": "XeF₂ breaking its Xe–F bond, on bare ZrN(100)", "sort": "an etchant's dissociation", "process": "chemical etching, by neutral molecules or atoms in a vacuum, with no ions, light or solvent", "equation": "the surface + XeF₂(g) → 2 F (each on 1 Zr) + Xe (near the surface, with no covalent bond to it)", "notation": "A star marks an atom that is bound to the rest of the solid, a dot a dangling bond, and (g) one molecule or atom in the gas.", "surface": "bare ZrN(100).", "molecules": ["XeF₂, xenon difluoride"], "series": [{"series": "A molecule breaks one of its bonds on a bare surface (the surface: bare ZrN(100))", "what_changes": "the etchant", "here": "XeF₂"}, {"series": "A molecule breaks one of its bonds on a bare surface (the etchant: XeF₂)", "what_changes": "the surface and its site", "here": "bare ZrN(100)"}], "method": {"slab": "The slab was cut from the bulk crystal, with 4 atomic layers. The lowest 2 are held at the bulk's places. For this record DFT relaxed all but the 52 held atoms of the slab's 104 (Zr₅₂N₅₂), in a periodic cell of 11.67 by 11.67 Å at 90° (1.36 nm²) that is 25 Å high.", "dft": "Plane-wave PAW DFT, with a cutoff of 570 eV (around which the plane waves fade out), a 3×3 mesh of k-points centred on Γ, Gaussian smearing of 0.2 eV and a dipole correction. Each gas is one molecule in a box, at the same cutoff. Structures were converged on r²SCAN+rVV10's own forces, to 0.03 eV/Å unless a doubt says otherwise, by our optimiser, in which a learned potential only chooses the next point. Each energy is then a single point with a search for lower electronic states, magnetic ones included. The values in rev-vdW-DF2 and RPBE are such single points on r²SCAN+rVV10's structures, and not those methods' own minima or saddles. RPBE has no dispersion term, so can put a state that dispersion binds, as it does a large adsorbed molecule, far too high.", "search": "Paths were searched with the potential PET-MAD (PET-MAD-S 1.6, learned from r²SCAN without spin), with D3(BJ) added. From 1 choice of reacting atoms it relaxed 80 poses with the bonds half made, tried to climb from 5 of them to saddles, and drove the bonds from 10 other starts, and found 10 paths, repeats included. One of the lowest paths was then tried in DFT. A lower path, or another reaction altogether, may exist. Any barrier between the gas and the path's start wasn't searched for in DFT. Beside those counts, a second search from 22 new starts, with another learned potential, offered DFT no further path. The lowest product was sought from poses of the whole gas, and then by 549 relaxations in another learned potential, with the fragments set down at random sites or as in like cases' products. DFT relaxed none of the forms that those searches gave.", "zero_point_terms": "They are harmonic, from the vibrations of 9 atoms at and around the reacting bonds, with all the others held.", "warnings": "The optimiser's points go through the program's interface for dynamics, which can warn of a trajectory's energy whenever the search jumps to an unrelated structure. A real change of electronic state at a given structure shows against its single point, and is then listed as a doubt."}, "known_errors": ["This sort of step hasn't been checked against measurements. Where 17 saddles from the same search were set against experiments, mostly for small molecules on silicon and metals, r²SCAN+rVV10's energy from the gas was off by 0.38 eV on average (70% of their mean size), and too low in 16. In a related check of 14 measured bonds of H, O, Cl and I atoms to metals, r²SCAN+rVV10 overbound by a mean 12% (28% in the four with a halogen), where RPBE erred by 5%.", "In a random 44 steps with a whole barrier, a harder search from another seed moved that by a mean 0.04 eV (3%), and lowered no highest saddle by over 0.05 eV, but in two it found only a barrier 0.3 or 0.5 eV (5 or 48%) higher. Of eight with a partial or stray path, it lowered one by 1.05 eV (75% of those barriers' mean). Of 11 with no barrier, it gave a saddle in one. ", "Energies are electronic ones, extrapolated to no smearing, with no zero-point, thermal or entropy terms and no spin–orbit coupling. They hold for this slab and coverage, and the slab's size wasn't varied for this case."], "doubts": ["Some of these results are doubtful; see the notes after them."], "reacting_bonds": {"mechanism_searched": "One Xe–F bond parts. The halves were drawn towards open atoms of the surface, but are free to end anywhere, or to part further.", "site_and_mechanism": "with only F drawn to Zr", "bonds_to_break": ["F106–Xe105"], "pairs_that_the_search_drew_together": ["Zr79–F106"]}, "outcome": "No barrier was found along this path. DFT followed it downhill to the reacted state. It starts 1.42 eV below the reactants apart, with the gas's nearest atom 3.4 Å from one of the surface's. A separate search gave no usable product with just one of the gas's bonds parted.", "values": [{"quantity": "barrier from the path's start to its end", "definition": "No saddle was found, in r²SCAN+rVV10. The other methods didn't test that.", "eV": {"r²SCAN+rVV10": 0.0}}, {"quantity": "reaction energy", "definition": "The energy of the path's end less that of the reactants apart. It's negative where the step releases energy. The product is the minimum in which this path ends, and may not be the lowest.", "eV": {"r²SCAN+rVV10": -9.5, "rev-vdW-DF2": -8.6, "RPBE": -8.09}, "agreement": "The slab's 2 methods with dispersion agree on the sign, and span 0.90 eV, or 9% of r²SCAN+rVV10's value. RPBE, without dispersion, has the same sign as r²SCAN+rVV10.", "zero_point_term_to_add_eV": {"r²SCAN+rVV10": 0.01}}], "notes": ["A separate search over sites and conformers found no product of this equation alone that lies more than 0.05 eV below this path's.", "RPBE's values are less sure, since the program warned of the path's end (density in vacuum)."], "states": {"about": "All of these are r²SCAN+rVV10's, unless a key names another method. An atom's number is its place in the cell, and a bonded neighbour is any atom within about 1.3 times the sum of the covalent radii, which at a saddle can be a mere contact. Energies count from the surface before the step, with any arriving gas far away. Where a molecule has no bound empty level, its LUMO is a state of its box. A d band's centre is taken from 10 eV below the Fermi level to 5 eV above. The dipole is the whole cell's, and is positive where its positive end is on top.", "in_order": [{"state": "the surface before the step", "is": "a minimum", "bonded_neighbours_Å": {"Zr79": "N66 2.17, N92 2.29, N104 2.29, N102 2.29, N101 2.29"}, "bader_charges_e": {"Zr79": 1.99}, "work_function_eV": 2.3, "d_band_centres_from_the_fermi_level_eV": {"Zr79": 0.78}, "dipole_e_Å": 0.32}, {"state": "the arriving gas", "is": "a molecule of XeF₂", "lengths_Å": {"F106–Xe105": 1.99}, "bonded_neighbours_Å": {"Xe105": "F106 1.99, F107 1.99", "F106": "Xe105 1.99"}, "bader_charges_e": {"Xe105": 1.21, "F106": -0.6}, "homo_lumo_gap_eV": {"r²SCAN+rVV10": 4.71}}, {"state": "the path's start", "is": "no minimum, but the point from which DFT's free relaxation began, as the potential's search placed it", "energy_eV": -1.42, "lengths_Å": {"F106–Xe105": 2.63, "Zr79–F106": 3.4}}, {"state": "the path's end", "is": "a minimum", "energy_eV": -9.5, "lengths_Å": {"F106–Xe105": 3.46, "Zr79–F106": 1.97}, "bonded_neighbours_Å": {"Zr79": "F106 1.97, N101 2.30, N104 2.30, N92 2.30, N102 2.30, N66 2.40", "Xe105": "Zr83 3.30", "F106": "Zr79 1.97"}, "bader_charges_e": {"Zr79": 2.33, "Xe105": 0.01, "F106": -0.76, "sum over the atoms from the gas": -1.51}, "work_function_eV": 2.95, "dipole_e_Å": -0.19}]}, "structures": {"about": "Positions in Å of the reacting groups and the atoms that hold them, with the vacuum along +z. The minima and saddles are r²SCAN+rVV10's. The slab is periodic in its plane, so two bonded atoms may be printed a cell apart.", "the path's start": "N66 9.87 8.98 10.70; Zr79 9.87 8.97 12.95; Zr83 12.57 7.18 12.81; Zr86 13.46 2.69 12.79; N92 12.12 9.43 12.91; N101 7.63 8.53 12.91; N102 9.42 11.22 12.91; N104 10.32 6.73 12.91; Xe105 10.93 6.98 17.73; F106 9.84 8.94 16.35; F107 11.96 5.15 18.89", "the path's end": "N66 9.88 8.98 10.66; Zr79 9.87 8.97 13.06; Zr83 12.58 7.19 12.79; Zr86 13.47 2.70 13.06; N92 12.12 9.43 12.87; N101 7.63 8.53 12.86; N102 9.43 11.22 12.87; N104 10.32 6.73 12.86; Xe105 12.55 7.07 16.09; F106 9.86 8.97 15.03; F107 13.47 2.72 15.03"}, "notes_on_the_results": {"doubts": ["The program warned of the electronic state or energy of the path's start (density in vacuum).", "The program warned of the electronic state or energy of the path's end (density in vacuum)."]}, "run_times": ["search for the step's paths with the learned potential PET-MAD and D3(BJ) (107 atoms): 992 s on 16 vCPUs (AMD EPYC).", "starts for a second search with the learned potential PET-MAD and D3(BJ) (107 atoms): 399 s on 8 vCPUs (AMD EPYC).", "searches for saddles and their ends with a learned potential, and not DFT (107 atoms): 21 s on one shared H100.", "r²SCAN+rVV10 relaxation, with the learned potential PET-MAD choosing the steps (104 atoms): 201 s on 16 vCPUs (AMD EPYC).", "r²SCAN+rVV10 single point, with a search for lower electronic states, 3 runs (104 to 107 atoms): 1,129 to 1,782 s each on 16 vCPUs (AMD EPYC, Intel Xeon, Intel Xeon 6975P-C).", "r²SCAN+rVV10 relaxation of a molecule in the DFT code, with the learned potential PET-MAD choosing the steps (3 atoms): 23 s on 8 vCPUs (AMD EPYC).", "r²SCAN+rVV10 single point of a molecule in the DFT code, with a search for lower electronic states (3 atoms): 21 s on 8 vCPUs (AMD EPYC).", "r²SCAN+rVV10 search for saddles and their ends in the DFT code, with the learned potential PET-MAD choosing the steps (107 atoms): 1,639 s on 16 vCPUs (AMD EPYC).", "r²SCAN+rVV10 search for saddles and their ends in the DFT code, with the learned potential PET-MAD choosing the steps (107 atoms): 2,522 s on 32 vCPUs (AMD EPYC).", "r²SCAN+rVV10 single point, with a search for lower electronic states, 2 runs (107 atoms): 585 to 1,492 s each on 32 vCPUs (Intel Xeon).", "search for the lowest product with the learned potential PET-MAD and D3(BJ) (107 atoms): 287 s on 16 vCPUs (AMD EPYC).", "first guesses at the step's saddles with the learned potential PET-MAD and D3(BJ) (107 atoms): 200 s on 16 vCPUs (Intel Xeon).", "relaxations with a learned potential, and not DFT (107 atoms): 47 s on one shared H100.", "rev-vdW-DF2 single point of a molecule in the DFT code, with a search for lower electronic states (3 atoms): 26 s on 8 vCPUs (Intel Xeon).", "RPBE single point of a molecule in the DFT code, with a search for lower electronic states (3 atoms): 15 s on 8 vCPUs (Intel Xeon).", "rev-vdW-DF2 single point, with a search for lower electronic states, 2 runs (104 to 107 atoms): 624 to 672 s each on 16 vCPUs (AMD EPYC, Intel Xeon).", "RPBE single point, with a search for lower electronic states, 2 runs (104 to 107 atoms): 442 to 521 s each on 16 vCPUs (AMD EPYC).", "r²SCAN+rVV10 force constants by finite differences in the DFT code, 2 runs (104 to 107 atoms): 1,573 to 5,046 s each on 16 vCPUs (AMD EPYC, Intel Xeon).", "r²SCAN+rVV10 force constants by finite differences in the DFT code (3 atoms): 111 s on 8 vCPUs (Intel Xeon)."]}